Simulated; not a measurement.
{"formula": "CaYNi4Si4", "space_group": "P4/mmm", "property": "plasma frequency and Fermi velocity", "method": {"name": "r²SCAN", "program": "The DFT code and BoltzTraP2 26.3.1", "known_error": "In our tests on 28 metals, its plasma frequencies missed the measured ones by 13% in the median and were mostly too high, most of all in the magnets Fe and FeSn, at 1.7 and 2.6 times the measured."}, "notes": ["BoltzTraP2 interpolated the bands from 845 irreducible k-points. The sums over the Fermi surface are at 300 K, without spin–orbit coupling. The plasma frequency is Drude's, unscreened. All electrons are taken to have one mean free path λ, which isn't calculated. Correlations that make electrons heavier are left out."], "structure": {"cell": {"a": 3.952, "c": 9.564}, "sites": [["Ca", "1a", 0, 0, 0], ["Y", "1d", 0.5, 0.5, 0.5], ["Ni", "4i", 0, 0.5, 0.2518], ["Si", "2g", 0, 0, 0.373], ["Si", "2h", 0.5, 0.5, 0.1317]], "relaxed_in": "r²SCAN", "starting_structure": "a calculated one, made by putting other elements into a structure from the Materials Project or the Crystallography Open Database and relaxing it with the learned potential PET-OMat"}, "values": {"plasma_frequency_eV": 4.74, "rms_fermi_velocity_1e5_m_per_s": 4.86, "resistivity_times_mean_free_path_1e-16_ohm_m2": 11.2, "lowest_plasma_frequency_eV": 4.58, "highest_plasma_frequency_eV": 4.81, "resistivity_times_mean_free_path_along_best_axis_1e-16_ohm_m2": 10.4, "resistivity_times_mean_free_path_along_worst_axis_1e-16_ohm_m2": 13.3}, "ground_state": {"method": "r²SCAN", "program": "dft", "energy_above_hull_meV_per_atom": 2, "magnetic_order": "none"}, "notes_on_the_results": {"notes": ["The plasma frequency is 4.81 eV in the ab plane and 4.58 along c, with a root mean square of 4.74. On their own k-mesh, these sums have 0.54 states per eV and atom at the Fermi level.", "The resistivity times λ is 10.4 × 10⁻¹⁶ Ω m² in the ab plane and 13.3 along c, with a harmonic mean of 11.2."]}, "run_times": {"this_property": ["r²SCAN single point with band energies (10 atoms, 294 k-points, bands at 60 k-points): 14 s on 4 vCPUs (AMD EPYC).", "r²SCAN single point with band energies, 6 runs (10 atoms, 294 k-points): from 12 s (bands at 355 k-points) to 21 s (bands at 845 k-points) on 16 vCPUs (AMD EPYC), summing to 88 s.", "BoltzTraP2, band interpolation and Boltzmann transport, 4 runs (10 atoms): from 4 s (7 bands, 60 irreducible k-points) to 9 s (8 bands, 845 irreducible k-points) on 4 vCPUs (Intel Xeon), summing to 25 s.", "Together these used 26 vCPU-minutes."]}}